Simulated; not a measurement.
{"formula": "ScSeCl", "space_group": "P4_2/mmc", "property": "band gap", "method": {"name": "HSE06, without phonons or spin–orbit coupling, but for the values that name the coupling", "program": "dft", "known_error": "In our tests on 150 semiconductors to which it gave 1 to 4 eV, HSE06 missed the measured gap by 0.3 eV on average, and was up to about 1 eV too narrow in ionic ones."}, "notes": ["In our tests on 16 gaps under 4 eV, HSE06 with the coupling was 0.2 eV narrower than measured on average, and it can be 1 eV narrower in an ionic crystal."], "values": {"band_gap_eV": 2.08, "gap_type": "indirect", "valence_top_at": "X", "conduction_bottom_at": "Γ", "least_direct_gap_eV": 2.13, "least_direct_gap_at": "Γ", "band_gap_with_spin_orbit_eV": 2.03}, "structure": {"cell": {"a": 7.522, "c": 5.365}, "sites": [["Sc", "4j", 0.2587, 0, 0], ["Se", "4l", 0.2481, 0, 0.5], ["Cl", "4k", 0.2286, 0.5, 0.5]], "relaxed_in": "r²SCAN+rVV10", "starting_structure": "a calculated one from the Alexandria database"}, "ground_state": {"method": "r²SCAN+rVV10", "program": "dft", "energy_above_hull_meV_per_atom": 19, "band_gap_eV": 1.45, "magnetic_order": "none"}, "notes_on_the_results": {"notes": ["The gap with spin–orbit coupling is HSE06's, less the 0.05 eV that the coupling takes from the gap in r²SCAN on this structure.", "In r²SCAN the coupling makes the gap direct.", "The remaining notes are on the crystal's structure and ground state.", "Another structure of this formula, one from Alexandria in space group Pmmn, lies 6 meV per atom below the crystal."]}, "run_times": {"this_property": ["HSE06 single point with band energies (12 atoms, 54 k-points, bands at 1 k-point): 25 s on 16 vCPUs (Intel Xeon).", "r²SCAN single point, 2 runs (12 atoms): 6 s (45 k-points) and 15 s (175 k-points) on 4 vCPUs (Intel Xeon).", "r²SCAN single point with band energies, 2 runs (12 atoms, 45 k-points): 9 s (bands at 7 k-points) and 18 s (bands at 39 k-points) on 4 vCPUs (Intel Xeon).", "r²SCAN+SOC single point with band energies (12 atoms, 45 k-points, with a search for the band edges over many further k-points): 8 s on 16 vCPUs (Intel Xeon).", "Together these used 12 vCPU-minutes.", "Of these, the runs added for a study of the band edges with spin–orbit coupling (methods run: r²SCAN, r²SCAN+SOC) used 5.3 vCPU-minutes.", "A calculation may also rest on runs that weren't added for it."]}}